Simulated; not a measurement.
{"formula": "RbBO2", "space_group": "R-3c", "property": "relaxed structure and ground state", "method": {"name": "PBE", "program": "VASP 6.6.1", "in_general": "The crystal is relaxed with density functional theory in VASP, a plane-wave PAW code, using PBE, a GGA functional, with spin. DFT starts from a learned potential's guess (PET-MAD or PET-OMat) where that lies near the starting structure, and from the starting structure too where the guess goes far. A few collinear magnetic orders are tried wherever a moment survives, and the relaxation keeps the starting symmetry unless such an order lowers it. All this is at 0 K, for perfectly ordered crystals, without zero-point energy, spin–orbit coupling, a Hubbard U or long-range dispersion forces. VASP gives the energies, forces and stresses, and our own optimiser moves the atoms and the cell, with the stress corrected for the finite cutoff."}, "values": {"volume_Å3_per_atom": 17.11, "density_g_per_cm3": 3.11, "formation_energy_eV_per_atom": -2.268, "band_gap_eV": 3.9, "least_direct_gap_eV": 3.9, "magnetic_order": "none"}, "structure": {"cell": {"a": 13.29, "c": 8.053}, "sites": [["Rb", "18e", 0.4399, 0, 0.25], ["B", "18e", 0.1095, 0, 0.25], ["O", "18e", 0.2091, 0, 0.25], ["O", "18e", 0.8952, 0, 0.25]], "relaxed_in": "PBE", "starting_structure": "a measured one from the Crystallography Open Database", "before_relaxation": {"space_group": "R-3c", "cell": {"a": 13.157, "c": 7.743}, "sites": [["Rb", "18e", 0.4382, 0, 0.25], ["B", "18e", 0.1092, 0, 0.25], ["O", "18e", 0.2091, 0, 0.25], ["O", "18e", 0.8954, 0, 0.25]]}}, "measured": ["Measured at an unlisted temperature: a = 13.157 Å and c = 7.743 Å (Schmid and Schnick, Acta Crystallographica C, 2004; COD 2014187). The relaxed volume is 6.1% larger. In the measured cell, the relaxed fractional coordinates put every atom within 0.03 Å of its measured place."], "notes_on_the_results": {"notes": ["Relaxed RbBO₂: space group R-3c, 24 atoms in the primitive cell, 17.11 Å³ per atom, 3.11 g/cm³", "Neighbours: Rb has 7 O at 2.94 to 3.10 Å. B has 3 O (1 at 1.32 and 2 at 1.43 Å). O1 has 1 B at 1.32 Å and 5 Rb (2 at 2.94, 1 at 3.07 and 2 at 3.10 Å). O2 has 2 B at 1.43 Å (124° apart) and 2 Rb at 2.95 Å. The shortest Rb–B distance is 3.28 Å and Rb–Rb 3.64 Å.", "Formation energy: −2.268 eV per atom, from bcc Rb (space group Im-3m), α-rhombohedral B (space group R-3m) and O₂ molecules.", "Magnetism: no moments survive from a start with parallel spins.", "Band gap (PBE): 3.90 eV, direct, at Γ."]}, "run_times": {"this_calculation": ["The learned potential PET-MAD, first guess at the structure, which DFT may not use (24 atoms): 9 s on 4 vCPUs (AMD EPYC).", "VASP, PBE single point, 2 runs (24 atoms): 86 s (3×3×3 k-mesh, spin-polarised, light settings) and 2.4 min (4×4×4 k-mesh) on 32 vCPUs (AMD EPYC).", "The learned potential PET-OMat, finite-difference Hessian to precondition DFT's relaxation (24 atoms): 11 s on 4 vCPUs (Intel Xeon).", "VASP, PBE relaxation (24 atoms, 3×3×3 k-mesh, 5 steps): 2.0 min on 32 vCPUs (Intel Xeon).", "VASP, PBE single point with band energies (24 atoms, 3×3×3 k-mesh, bands at 40 k-points): 2.1 min on 32 vCPUs (AMD EPYC).", "Together these used 4.3 vCPU-hours."]}}